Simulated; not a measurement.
{"formula": "C4H6O7Sr", "space_group": "P2_1", "property": "surface energy and band edges", "of": {"face": "(1 0 -1)", "termination": "H (out of CH), with 2 O at 0.24 Å, H at 0.42 Å, H at 0.51 Å, O at 0.74 Å, C at 1.31 Å, C (out of CH) at 1.45 Å and H at 1.65 Å beneath it as cut"}, "method": {"name": "r²SCAN+rVV10 on a slab, with HSE06 for the band edges that are marked so", "program": "dft", "known_error": "In our tests on ten faces, ionisation energies were on average 0.4 eV off in HSE06 and 0.8 in r²SCAN, and up to 1.1 and 1.7 too low (MgO), and seven faces' affinities 0.3 and 0.4 eV off on average, and up to 0.9 and 1.2; the surface energy is untested."}, "notes": ["The band edges are the crystal's own, and leave out the face's states in the gap.", "The cut isn't flat, but goes round some atoms.", "The cut breaks 6.0 Sr–O (2.55 to 2.64 Å) bonds per nm², besides 3.0 H···O (1.69 Å) hydrogen bonds, for the two new faces together.", "The slab is bare and stoichiometric. A learned potential (PET-OMat) chose its cut and starting positions, from which r²SCAN+rVV10 relaxed it, with its middle held. A reconstruction may have been missed.", "The remaining notes are on the crystal's structure and ground state.", "The gap in r²SCAN+rVV10 is typically 20 to 30% too narrow, by our tests."], "caution": "Some of these results are doubtful; see the notes after them.", "structure": {"cell": {"a": 6.537, "b": 7.041, "c": 7.748, "beta": 98.17}, "sites": [["Sr", "2a", 0.1062, -0.0011, 0.105], ["H", "2a", 0.0925, 0.1452, 0.4608], ["H", "2a", 0.2144, 0.7451, 0.5362], ["H", "2a", 0.3578, 0.1602, 0.8221], ["H", "2a", 0.3786, 0.2106, 0.4096], ["H", "2a", 0.438, 0.5292, 0.4045], ["H", "2a", 0.5049, 0.0348, 0.9515], ["C", "2a", 0.1465, 0.4929, 0.2514], ["C", "2a", 0.2066, 0.5937, 0.5674], ["C", "2a", 0.2865, 0.4753, 0.4263], ["C", "2a", 0.3512, 0.5556, 0.7373], ["O", "2a", 0.0011, 0.5399, 0.5819], ["O", "2a", 0.0781, 0.344, 0.1744], ["O", "2a", 0.1106, 0.6571, 0.1895], ["O", "2a", 0.2788, 0.4987, 0.8693], ["O", "2a", 0.3043, 0.2867, 0.49], ["O", "2a", 0.3698, 0.0371, 0.8778], ["O", "2a", 0.4583, 0.0803, 0.2676]], "relaxed_in": "r²SCAN+rVV10", "starting_structure": "a measured one from the Crystallography Open Database", "slab": {"atoms": 108, "thickness_A": 16.0, "surface_cell": {"a": 7.04, "b": 9.4, "gamma": 90.0}}}, "values": {"surface_energy_J_per_m2": 0.42, "ionisation_energy_eV": 7.3, "electron_affinity_eV": 2.1, "ionisation_energy_hse06_eV": 8.15, "electron_affinity_hse06_eV": 1.62, "gap_at_face_eV": 4.68, "filled_surface_states_above_valence_top_eV": 0.52, "tensile_surface_stress_averaged_over_directions_N_per_m": 0.3, "outer_atoms_move_out_from_slab_middle_A": {"H": 0.37}}, "ground_state": {"method": "r²SCAN+rVV10", "program": "dft", "energy_above_hull_meV_per_atom": 120, "magnetic_order": "none"}, "notes_on_the_results": {"notes": ["Relaxing moves H atoms by up to 1.6 Å, so the values are of a face that has rearranged, and may no longer end as it was cut.", "The remaining notes are on the crystal's structure and ground state.", "Learned potentials relaxed some other structures of this formula and put them higher, and DFT didn't calculate them, so one may still be lower."]}, "run_times": {"this_property": ["The learned potential PET-OMat, first guess at the structure, which DFT may not use (36 atoms): 21 s on 4 vCPUs (AMD EPYC).", "The learned potential PET-OMat, screening and relaxations of candidate slabs, 5 runs: from 4.2 min (at most 128 atoms, 1 face) to 18 min (at most 128 atoms, 10 faces) on 16 vCPUs (AMD EPYC), summing to 39 min.", "r²SCAN+rVV10 single point, 14 runs: from 8 s (36 atoms, 36 k-points) to 90 s (108 atoms, 12 k-points, cell with vacuum) on 16 vCPUs (AMD EPYC), summing to 5.9 min.", "r²SCAN+rVV10 relaxation in a fixed cell, 6 runs (cell with vacuum): from 52 s (72 atoms, 6 k-points, 12 steps) to 84 s (108 atoms, 6 k-points, 17 steps) on 16 vCPUs (AMD EPYC), summing to 6.9 min.", "r²SCAN+rVV10 single point with band energies, 4 runs: from 6 s (36 atoms, 3×3×3 k-mesh, bands at 1 k-point) to 62 s (108 atoms, 12 k-points, bands at 16 k-points, cell with vacuum) on 16 vCPUs (AMD EPYC), summing to 2.9 min.", "r²SCAN+rVV10 single point with band energies (36 atoms, 24 k-points, bands at 1 k-point): 18 s on 4 vCPUs (AMD EPYC).", "HSE06 single point with band energies (36 atoms, 3×3×3 k-mesh, bands at 4 k-points): 20 s on 16 vCPUs (AMD EPYC).", "HSE06 single point, 3 runs (72 atoms, 4 k-points, cell with vacuum): 45 to 63 s each on 16 vCPUs (AMD EPYC), summing to 2.8 min.", "Together these used 15 vCPU-hours.", "These runs were for 4 cuts of its faces together."]}}